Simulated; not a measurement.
{"formula": "Na2MgSiO4", "space_group": "Pc", "property": "second-order optical susceptibility", "method": {"name": "r²SCAN perturbation theory to third order, for the electrons at low frequency with the ions held", "program": "The DFT code, with our own scripts for the figures over directions", "known_error": "In our tests on 17 crystals with gaps over 1.5 eV in r²SCAN, a main entry was typically 15% from the one measured with infrared light and at worst 3 times it, in NaNO₂, and small entries were far rougher."}, "notes": ["The response has local fields but no excitons, and keeps r²SCAN's own gap, which is about 4.6 eV on its k-mesh, though a mesh can miss the band edges.", "d is half of χ⁽²⁾, in Voigt's notation with x along a, y along b and z normal to both. Symmetry, and Kleinman's at low frequency, gives the entries that aren't listed, and all change sign in the inverted crystal.", "A powder's d is Kurtz and Perry's root mean square over orientations, which ignores phase matching. The largest d is a size, without its sign.", "Miller's ratio is the powder's d over the cube of the mean linear susceptibility.", "The remaining notes are on the crystal's structure and ground state.", "The gap in r²SCAN is typically 20 to 30% too narrow, by our tests."], "values": {"powder_d_pm_per_V": 0.22, "largest_d_with_pump_and_harmonic_polarised_alike_pm_per_V": 0.43, "light_polarised_for_that_d": "at θ = 73° from z and φ = 180° from x", "d_pm_per_V": {"d11": 0.35, "d32": 0.2, "d31": -0.17, "d33": -0.1, "d12": -0.09, "d13": -0.06}, "refractive_indices_for_light_polarised": {"at θ = 2° from z and φ = 180° from x": 1.547, "at θ = 88° from z and φ = 0° from x": 1.556, "along b": 1.558}, "miller_ratio_pm_per_V": 0.076}, "measured": ["Measured on Na2MgSiO4 (isometric): refractive index 1.523 (at 589 nm)."], "structure": {"cell": {"a": 5.246, "b": 5.491, "c": 8.725, "beta": 126.8}, "sites": [["Na", "2a", 0, 0.1702, 0], ["Na", "2a", 0.2516, 0.3161, 0.7553], ["Mg", "2a", 0.735, 0.3147, 0.2494], ["Si", "2a", 0.483, 0.1864, 0.502], ["O", "2a", 0.1458, 0.2122, 0.4729], ["O", "2a", 0.4328, 0.2893, 0.3095], ["O", "2a", 0.5873, 0.1016, 0.0321], ["O", "2a", 0.7544, 0.3436, 0.6928]], "relaxed_in": "r²SCAN", "starting_structure": "a measured one from the Crystallography Open Database"}, "ground_state": {"method": "r²SCAN", "program": "dft", "energy_above_hull_meV_per_atom": 0, "magnetic_order": "none"}, "run_times": {"this_property": ["r²SCAN DFPT Raman tensors and χ⁽²⁾ with their ground state (16 atoms, 3×3×3 k-mesh, 60-point k-mesh for the density and further k-points of its own for the field's response): 49 s on 16 vCPUs (AMD EPYC)."]}}